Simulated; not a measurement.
{"formula": "Mn2Ga2Se5", "space_group": "P-3m1", "property": "one free layer's structure and bands, and the energy to peel it off the crystal", "method": {"name": "r²SCAN+rVV10, with HSE06 for the gap that is marked so", "program": "dft", "known_error": "Layers with moments or a Hubbard U are all but untested against measurement, and in our tests of r²SCAN+rVV10 on others its exfoliation energies lay within the wide scatter of measurements for three crystals and 35% under the one measurement for a fourth, the gaps of 11 monolayers were on average a fifth narrower than tunnelling spectra give on a substrate (which itself narrows them), and the ionisation energies of three dichalcogenides were within 0.15 eV of the usual values on a substrate, so that with the narrow gaps their affinities came out 0.4 to 0.6 eV too large, while wide-gap BN's ionisation energy was 1.5 eV too small. Those tests were all without HSE06."}, "notes": ["Those differ slightly, which adds to the error of any difference between the runs, and can by itself fail a check.", "The gap is called direct or indirect in the zone of the layer's magnetic cell.", "X lies along the layer's a, and Y along its b.", "The layer's values leave out spin–orbit coupling.", "The free layer keeps the order of spins that it has within the crystal, and no other was tried.", "The crystal's spins or orbitals distort it. The bulk structure given here averages that out, but the layer keeps it, and its strain and contacts are counted from the distorted crystal.", "The shortest contact between the crystal's layers is Se–Se.", "The layer was relaxed with about 14 Å of vacuum between its images, keeping its symmetry, and wasn't tested for distortions or unstable vibrations. Its cell is converged to about 0.3% by its stress, with any steps made between relaxations in fixed cells.", "The space group and the ground state are the bulk crystal's, as are the sizes of the errors in the later notes, though their warnings about the method hold for the layer too.", "The remaining notes are on the crystal's structure and ground state.", "r²SCAN+rVV10 can choose the wrong magnetic order, or give one to a crystal that really has none."], "caution": "Some of these results are doubtful; see the notes after them.", "structure": {"free_layer": {"layer_group_in_its_standard_setting": "c2/m11", "cell": {"a": 3.857, "b": 6.676, "gamma": 90.0}, "columns": ["element", "x", "y", "height_Å", "moment_within_its_sphere_μB"], "atoms": [["Mn", 0.0, 0.1638, -1.572, -4.32], ["Mn", 0.5, 0.6638, -1.572, 4.32], ["Mn", 0.0, 0.8362, 1.572, 4.32], ["Mn", 0.5, 0.3362, 1.572, -4.32], ["Ga", 0.0, 0.8335, -5.272, 0.01], ["Ga", 0.5, 0.3335, -5.272, -0.01], ["Ga", 0.0, 0.1665, 5.272, -0.01], ["Ga", 0.5, 0.6665, 5.272, 0.01], ["Se", 0.0, 0.1668, -6.364, 0.01], ["Se", 0.5, 0.6668, -6.364, -0.01], ["Se", 0.0, 0.8308, -2.954, 0.02], ["Se", 0.5, 0.3308, -2.954, -0.02], ["Se", 0.0, 0.5, 0.0, 0.0], ["Se", 0.5, 0.0, 0.0, 0.0], ["Se", 0.0, 0.1692, 2.954, -0.02], ["Se", 0.5, 0.6692, 2.954, 0.02], ["Se", 0.0, 0.8332, 6.364, -0.01], ["Se", 0.5, 0.3332, 6.364, 0.01]], "relaxed_in": "r²SCAN+rVV10"}, "bulk_crystal": {"cell": {"a": 3.856, "c": 15.985}, "sites": [["Mn", "2d", "1/3", "2/3", 0.0983], ["Ga", "2d", "1/3", "2/3", 0.6702], ["Se", "1a", 0, 0, 0], ["Se", "2d", "1/3", "2/3", 0.3979], ["Se", "2d", "1/3", "2/3", 0.8153]], "relaxed_in": "r²SCAN+rVV10", "starting_structure": "a calculated one, made by putting other elements into a structure from the Materials Project or the Crystallography Open Database and relaxing it with the learned potential PET-OMat"}}, "values": {"exfoliation_energy_meV_per_Å2": 16.3, "exfoliation_energy_meV_per_atom": 23, "layer_band_gap_eV": 0.38, "layer_gap_is_direct": false, "layer_least_direct_gap_eV": 0.63, "layer_valence_top_at": "Y", "layer_conduction_bottom_at": "Γ", "layer_band_gap_hse06_eV": 0.95, "layer_ionisation_energy_eV": 4.42, "layer_electron_affinity_eV": 4.03, "layer_magnetic_order": "antiferromagnetic", "layer_thickness_between_outermost_nuclei_Å": 12.73, "layer_strain_when_freed_percent": 0.0, "layer_spacing_in_the_crystal_Å": 15.99, "shortest_contact_between_layers_Å": 3.95}, "ground_state": {"method": "r²SCAN+rVV10", "program": "dft", "energy_above_hull_meV_per_atom": 19, "magnetic_order": "antiferromagnetic"}, "notes_on_the_results": {"notes": ["Where the edges lie is less sure than the gap, since other valleys may come close.", "In HSE06, by the DFT code, at the same positions and without spin–orbit coupling, the layer's gap is 0.95 eV. The crystal's gap in HSE06 is 0.73 eV.", "The cell given is the layer's magnetic one, with 2 times the area of its chemical cell.", "The remaining notes are on the crystal's structure and ground state.", "In its magnetic order, a distortion shifts atoms by up to 0.02 Å, which is averaged out in the structure that is given.", "Calculated moments can open a gap as narrow as this crystal's in one that is really a metal, as r²SCAN's do in TaSe₂, though a real gap may also be wider."]}, "run_times": {"this_property": ["r²SCAN+rVV10 single point (18 atoms, 120 k-points, spin-polarised): 51 s on 4 vCPUs (Intel Xeon Platinum 8488C).", "r²SCAN+rVV10 single point, 6 runs (18 atoms, spin-polarised): from 16 s (40 k-points, cell with vacuum) to 43 s (120 k-points) on 16 vCPUs (AMD EPYC), summing to 2.5 min.", "r²SCAN+rVV10 relaxation in a fixed cell, 3 runs (18 atoms, 40 k-points, spin-polarised, cell with vacuum): from 15 s (4 steps) to 37 s (5 steps) on 16 vCPUs (AMD EPYC), summing to 89 s.", "r²SCAN+rVV10 single point with band energies, 3 runs (18 atoms, 40 k-points, spin-polarised, cell with vacuum): from 31 s (bands at 10 k-points) to 56 s (bands at 83 k-points) on 16 vCPUs (AMD EPYC), summing to 2.1 min.", "HSE06 single point with band energies (18 atoms, 18 k-points, bands at 4 k-points, spin-polarised, cell with vacuum): 74 s on 32 vCPUs (AMD EPYC).", "HSE06 single point with band energies (18 atoms, 18 k-points, bands at 2 k-points, spin-polarised): 62 s on 16 vCPUs (AMD EPYC).", "PBEsol+U single point, 4 runs (18 atoms, 8 k-points, spin-polarised): from 6 s to 25 s (cell with vacuum) on 4 vCPUs, summing to 63 s.", "PBEsol+U search for the lowest filling of the orbitals, 2 runs (18 atoms, 8 k-points, spin-polarised, light settings): 19 s (cell with vacuum) and 43 s on 4 vCPUs (AMD EPYC).", "HSE06 single point with band energies (18 atoms, 18 k-points, bands at 4 k-points, spin-polarised, cell with vacuum): 8.3 min on 32 vCPUs (AMD EPYC).", "HSE06 single point with band energies (18 atoms, 18 k-points, bands at 2 k-points, spin-polarised): 9.0 min on 16 vCPUs (AMD EPYC).", "Together these used 9.6 vCPU-hours."]}}